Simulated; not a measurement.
{"formula": "Y2PdTe", "space_group": "R-3m", "property": "electric field gradients and quadrupole couplings", "method": {"name": "r²SCAN+rVV10", "program": "our DFT code", "known_error": "In our tests on 74 crystals, 83 quadrupole couplings of various elements lay typically 10% from the measured ones, and within 25% four times in five, though small ones can be far off."}, "notes": ["The gradients are for atoms at rest. Vzz is the tensor's principal value of largest size. A coupling is the size of eQVzz/h, for the isotope's tabulated quadrupole moment Q (Stone, IAEA, INDC(NDS)-0833, 2021).", "Spin–orbit coupling is left out, which can move the gradients at and beside Te. In our tests it moved some heavy elements' by next to nothing, and Bi's in Bi₂Se₃ by over half.", "The gradient at Pd is what is left of large parts that cancel. In our repeats of gradients over 0.3 × 10²¹ V/m² that passed our other checks, our DFT code's and VASP's sizes differed by over a quarter at 3 of 36 sites of Pd and 12 of 55 of Pt."], "caution": "Some of these results are doubtful; see the notes after them.", "structure": {"cell": {"a": 4.123, "c": 21.792}, "sites": [["Y", "6c", 0, 0, 0.2614], ["Pd", "3a", 0, 0, 0], ["Te", "3b", 0, 0, 0.5]], "relaxed_in": "r²SCAN+rVV10", "starting_structure": "a calculated one from the Alexandria database"}, "values": {"sites": {"Y": {"Vzz_1e21_V_per_m2": -2.92, "asymmetry": 0.0}, "Pd": {"Vzz_1e21_V_per_m2": 0.57, "asymmetry": 0.0, "Vzz_axis": "along c", "isotope": "105Pd", "quadrupole_coupling_size_MHz": 9.06, "highest_NQR_line_MHz": 2.72}, "Te": {"Vzz_1e21_V_per_m2": 5.38, "asymmetry": 0.0}}}, "ground_state": {"method": "r²SCAN+rVV10", "program": "our DFT code", "energy_above_hull_meV_per_atom": 77, "magnetic_order": "none"}, "notes_on_the_results": {"notes": ["At Pd, a coarser mesh of k-points changes the gradient by 14%.", "By Löwdin's projections, Pd's d orbitals hold 9.32 electrons, and dxy + dx²−y² − (dxz + dyz)/2 − dz² is −0.02, with z along the axis of Vzz. These counts move charge from anions to cations, so they compare only between sites with like neighbours, and to about 0.03 electron. A positive imbalance makes Vzz more positive, but uneven p orbitals, which aren't counted, often outweigh it.", "At Y and Te, a coarser mesh of k-points may change the gradient by up to a quarter, or by 0.04 × 10²¹ V/m² where it is small."]}, "run_times": {"this_property": ["Our DFT code, r²SCAN+rVV10 single point with electric field gradients, 2 runs (4 atoms): 7 s (4,000 k-points) and 17 s (10,800 k-points) on 16 vCPUs.", "Our DFT code, r²SCAN+rVV10 single point (4 atoms, 2,048 k-points): 13 s on 4 vCPUs (AMD EPYC).", "Together these used 7.3 vCPU-minutes."]}}